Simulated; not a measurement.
{"formula": "Ca2LaAg3", "space_group": "Cmmm", "property": "electric field gradients and quadrupole couplings", "method": {"name": "r²SCAN", "program": "dft", "known_error": "In our tests on 74 crystals, 83 quadrupole couplings of various elements lay typically 10% from the measured ones, and within 25% four times in five, though small ones can be far off."}, "notes": ["The gradients are for atoms at rest. Vzz is the tensor's principal value of largest size. A coupling is the size of eQVzz/h, for the isotope's tabulated quadrupole moment Q (Stone, IAEA, INDC(NDS)-0833, 2021). A site's number counts its element's sites in the structure's order."], "caution": "Some of these results are doubtful; see the notes after them.", "values": {"sites": {"Ca": {"Vzz_1e21_V_per_m2": -0.01}, "La": {"Vzz_1e21_V_per_m2": 4.34, "asymmetry": 0.34, "Vzz_axis": "along c", "isotope": "139La", "quadrupole_coupling_size_MHz": 21.6, "highest_NQR_line_MHz": 4.58}, "Ag1": {"Vzz_1e21_V_per_m2": -2.22, "asymmetry": 0.04}, "Ag2": {"Vzz_1e21_V_per_m2": -1.04, "asymmetry": 0.76}}}, "structure": {"cell": {"a": 5.308, "b": 15.863, "c": 3.691}, "sites": [["Ca", "4i", 0, 0.3313, 0], ["La", "2a", 0, 0, 0], ["Ag", "2c", 0.5, 0, 0.5], ["Ag", "4j", 0, 0.1675, 0.5]], "relaxed_in": "r²SCAN", "starting_structure": "a calculated one from the Alexandria database"}, "ground_state": {"method": "r²SCAN", "program": "dft", "energy_above_hull_meV_per_atom": 25, "magnetic_order": "none"}, "notes_on_the_results": {"notes": ["At Ca, Ag1 and Ag2, a coarser mesh of k-points may change the gradient by up to a quarter, or by 0.04 × 10²¹ V/m² where it is small.", "At Ca the asymmetry comes out as 0.42, and 43Ca's coupling and highest NQR line as 0.0062 and 0.0013 MHz. Only Vzz is given as a value, and it shows only that the gradient is near zero, since in a metal so small a one may be mostly the k-mesh's noise."]}, "run_times": {"this_property": ["r²SCAN single point with electric field gradients (6 atoms, 2,688 k-points): 14 s on 16 vCPUs (AMD EPYC).", "r²SCAN single point with electric field gradients (6 atoms, 1,188 k-points): 33 s on 4 vCPUs (Intel Xeon).", "Together these used 5.9 vCPU-minutes."]}}